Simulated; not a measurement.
{"formula": "Ti2NbIn2", "space_group": "C2/m", "property": "magnetocrystalline anisotropy and orbital moments", "method": {"name": "r²SCAN with spin–orbit coupling, in the projected form, by second variation, summed by tetrahedra", "program": "dft", "known_error": "On 20 ferromagnetic metals in our tests, given their measured structures and orders, it had the measured easy direction for 16 and the anisotropy constant within a factor of two for 10, but another order can reverse its sign. r²SCAN has no unique form for spins that can tilt. On 60 random magnets with small cells, in the DFT code but with smearing, older PAW data and coarser k-meshes, the spin–orbit part in its multicollinear form, which we trust less, differed from the projected form's by a median of 21%, and had the other sign for 6. In the projected form, second variation came within 10% of self-consistent runs for 56 of the 58 of those that had both."}, "notes": ["In the calculated order, spins are opposed in half of the Ti–Ti pairs at 2.90 Å and in all at 3.48 Å. The real crystal's pattern can be another.", "The anisotropy is for 0 K, and includes the dipolar energy. We haven't tested the orbital moments against measurements."], "caution": "The crystal's structure or ground state is in some doubt; see the notes after the results.", "values": {"anisotropy_constant_MJ_per_m3": 0.14, "anisotropy_energy_meV_per_magnetic_atom": 0.042, "easy_axis": "[0.72 −0.77 1]", "hard_axis": "[−0.53 0.27 1]", "direction_is_clear_of_the_k_point_error": true, "orbital_moments_μB": {"spins along [0.72 −0.77 1]": {"Ti": -0.021}, "spins along [0.21 1 0.24]": {"Ti": -0.018}}}, "structure": {"cell": {"a": 10.286, "b": 3.476, "c": 7.233, "beta": 132.55}, "sites": [["Ti", "4i", 0.4025, 0, 0.6309], ["Nb", "2a", 0, 0, 0], ["In", "4i", 0.1927, 0, 0.7818]], "relaxed_in": "r²SCAN", "starting_structure": "a calculated one from the Alexandria database"}, "ground_state": {"method": "r²SCAN", "program": "dft", "energy_above_hull_meV_per_atom": 83, "magnetic_order": "antiferromagnetic", "kind_of_order_is_decided_in_this_method": false}, "notes_on_the_results": {"notes": ["Spin–orbit coupling is added to the collinear state by second variation. In r²SCAN the spin moments within atomic spheres are Ti ±0.58 μB.", "The easiest direction is [0.72 −0.77 1]. Spins along [0.21 1 0.24] cost 0.042 meV per magnetic atom more, and along [−0.53 0.27 1], the hardest, 0.069. The barrier between the first two is K = 0.142 MJ/m³, to within about 0.008 from the k-points and how they are summed. The order has less symmetry than the crystal, and this is for the domain whose spins are reversed by the shortest step along [1 −1 0] and kept by that along [110].", "In meV per magnetic atom, the energy along [0.21 1 0.24] less that along [0.72 −0.77 1] is made of +0.0386 from spin–orbit coupling in second variation with smearing, +0.0050 from removing the smearing and −0.0012 from the dipolar fields between the atoms (without a sample's shape). Half the change in each element's spin–orbit energy is Ti +0.0039, Nb +0.0201, In +0.0145. That splits what two elements cause together equally between them, and would add up to the first part if second order were exact.", "Orbital moments are means over a site's atoms, projected on orthogonalised (Löwdin) atomic orbitals, in second variation, and positive where parallel to the atom's spin.", "The dipolar part is summed over the spin density of the run without spin–orbit coupling. It leaves out each atom's field on itself, taking an atom to be all the points that lie nearest to it.", "In its projected form, r²SCAN sees the spin density only along the direction that is being tested, so a tilt of the spins away from that direction has no exchange field.", "The finest k-mesh has 1,960 points. The directions' energies are summed on it by tetrahedra, which have no smearing but converge more slowly with the k-mesh. The density, the spin and orbital moments and the elements' shares have a Gaussian smearing of 0.1 eV. The PAW data and the cutoff, of 396 eV, are the defaults of the DFT code.", "The remaining notes are on the crystal's structure and ground state.", "Only some starts reach its moments, and DFT often gives such a metal moments that the real one lacks, so this one's may not be real.", "In its magnetic order, a distortion strains the crystal by up to 0.4% and shifts atoms by up to 0.01 Å, which is averaged out in the structure that is given."]}, "run_times": {"this_property": ["r²SCAN single point (10 atoms, 245 k-points, spin-polarised): 65 s on 8 vCPUs (Intel Xeon).", "NumPy and SciPy, dipolar sum over the spin density: 5 s on 8 vCPUs (Intel Xeon).", "r²SCAN single point with force-theorem magnetic anisotropy, continued from the converged state (10 atoms, 245 k-points, 1,960-point k-mesh for the non-self-consistent bands, spin-polarised): 9.2 min on 8 vCPUs (Intel Xeon).", "Together these used 83 vCPU-minutes."]}}